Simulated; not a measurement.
{"formula": "Cu2MgSiTeSe3", "space_group": "Cm", "property": "point defect", "of": {"defect": "Mg vacancy"}, "method": {"name": "r²SCAN supercell at one k-point, searched from several starting structures in PBEsol, corrected for its size, and set against HSE06's band edges", "program": "VASP 6.6.1, with our DFT code for the band edges and the permittivity, and pydefect 0.10.1 for the correction"}, "notes": ["Charges from +2 to −2 were calculated, in a supercell of 48 atoms whose images lie 10.7 Å apart. There, at one mean-value k-point, away from Γ, VASP relaxed 18 defect structures with PBEsol, and then, with r²SCAN, the best at each charge that the defect held. A relaxation stops, often at its first step in the second functional, once it is predicted to gain under 4 meV more in the first or 8 meV in the second, and that gain is counted. One that runs out of steps may have up to 50 meV left. The size correction (after Kumagai and Oba) uses a static permittivity of 9.5 to 10.0 by axis.", "Only the nearest neighbours are listed, so longer bonds may be left out.", "The remaining notes are on the crystal's structure and ground state.", "r²SCAN puts Cu's and Ag's filled d levels too high, so such a compound's gap is typically 0.6 to 1.1 eV too narrow, and can close."], "caution": "Some of these results are doubtful; see the notes after them.", "values": {"host_band_gap_eV": 1.78, "stable_charges": [0, -1, -2], "further_charges_may_be_stable": true, "transition_levels": [{"charges": "0/-1", "above_valence_band_eV": null, "below_conduction_band_eV": null}, {"charges": "-1/-2", "above_valence_band_eV": 0.35, "below_conduction_band_eV": 1.43}], "formation_energy_with_fermi_level_at_valence_band_top_eV": {"+2": 2.28, "0": null, "-1": 1.66, "-2": 2.0}, "formation_energy_with_fermi_level_in_mid_gap_eV": 0.23, "growth_for_these_energies": {"favours_the_defect": "most", "chemical_potentials_from_elements_at_0_K_eV": {"Mg": -2.38}, "in_equilibrium_with": ["the phases into which the crystal would decompose, in its place", "solid Cu₄Si from our own calculations", "solid Cu₃SiSe₄ from OQMD", "solid Mg₂SiSe₄ from the Materials Project", "solid SiSe₂ (structure by analogy)"]}, "unpaired_electrons": {"-1": 1, "-2": 0}}, "structure": {"cell": {"a": 8.221, "b": 8.182, "c": 6.846, "beta": 125.95}, "sites": [["Cu", "4b", 0, 0.2374, 0], ["Mg", "2a", 0.4959, 0, 0.4671], ["Si", "2a", 0.9797, 0, 0.4823], ["Te", "2a", 0.3571, 0, 0.7535], ["Se", "2a", 0.885, 0, 0.7397], ["Se", "4b", 0.3611, 0.2746, 0.2292]], "relaxed_in": "r²SCAN", "starting_structure": "a calculated one from the Open Quantum Materials Database"}, "ground_state": {"method": "r²SCAN", "program": "our DFT code", "energy_above_hull_meV_per_atom": 49, "magnetic_order": "none"}, "notes_on_the_results": {"notes": ["Aligned by the mean electrostatic potential, HSE06's valence-band top lies 0.58 eV below r²SCAN's, and its conduction-band bottom 0.08 eV above r²SCAN's, whose gap is 1.12 eV with the supercell's settings. These values leave out spin–orbit coupling, which narrows the ground state's gap by 0.04 eV. Unless it is said below, a deep level stays put while those edges move, so its depth changes by that edge's shift.", "The level (0/−1) isn't given: a further hole may well be held like the one before it, but this method can't show how deeply. It isn't known whether the defect can turn positive. At a charge of −1 the hole has a wide orbital made of the band's own states, so that hole's energy is counted from the valence-band top, and moves with it from r²SCAN to HSE06.", "At a charge of −2, its 3 nearest Se (at first 2.60 Å away) move about 0.1 Å inwards, and its nearest Te (at first 2.79 Å away) moves about 0.25 Å inwards. At a charge of −1, with one unpaired electron, its 3 nearest Se (at first 2.60 Å away) move about 0.1 Å inwards, and its nearest Te (at first 2.79 Å away) moves about 0.25 Å inwards.", "At a charge of +2 it or the atoms near it can rearrange, but the best such structure that was found misses being stable by 0.71 eV where it comes nearest: one Te atom nearby moves 2.9 Å, into the empty site, and then has 3 Se at 2.65 to 2.87 Å.", "These energies put the crystal 49 meV per atom above its competing phases of other formulas, so it is taken as level with them, which narrows the chemical potentials' range or fixes them.", "The following capture's numbers are only for information, and aren't settled, since a carrier has a wide orbital, which so small a cell confines. At a charge of −1 the defect can capture an electron from the conduction-band bottom, which frees 1.43 eV. The atoms then move, by 0.8 amu^½ Å in mass-weighted distance, and give 0.06 eV to phonons, so the emission peaks at 1.37 eV. Of that relaxation, 0.04 eV is the correction for the cell's size, mostly for the ions' polarisation beyond it. The motion and its forces are only those within the cell. They relax too little within the cell for the phonons' energy to be told from noise, but by a classical estimate the band is 0.13 eV wide at half its height at 300 K. As it came, that energy is 25 meV, for a Huang–Rhys factor of 2.2, which is only for information. The two states' parabolas cross 8.3 eV up, which is the classical barrier to capture without light. Any error in HSE06's gap passes into these energies.", "At a charge of +2 at least one starting structure didn't settle, or rearranged the whole cell, and is left out. At a charge of 0 or above, the vacancy's holes can bond the anions around it in many ways. So further starting structures brought those anions together, or moved one towards the empty site. The most promising new structures, if any, were also relaxed in r²SCAN, and count where it finds them clearly lower. A still lower one isn't ruled out.", "These numbers aren't settled, and are only for information. With the Fermi level at the valence-band top, the formation energy came out at 2.56 eV at a charge of +1 and 1.58 eV or less at 0. A bound isn't a run's energy, but that of the next charge with a weakly bound carrier added.", "With the Fermi level less than 0.77 eV below the conduction-band bottom its energy is below zero, so it would form until it had pushed the Fermi level back."], "on_the_method": {"known_error": "This sort of defect wasn't checked systematically, but donors' levels deeper than 0.1 eV were 0.4 eV from measured ones on average, and anion vacancies' 0.6 eV; formation energies were 0.5 eV off for Schottky and Frenkel pairs, nearly all in halides, and a like calculation of neutral oxygen vacancies was 0.8 eV off."}}, "run_times": {"this_property": ["Our DFT code, r²SCAN single point (8 atoms, 60 k-points): 10 s on 4 vCPUs (AMD EPYC).", "Our DFT code, HSE06 single point with band energies (8 atoms, 75 k-points, bands at 4 k-points): 1.7 min on 16 vCPUs (AMD EPYC).", "Our DFT code, r²SCAN single point with band energies (8 atoms, 5×5×5 k-mesh, bands at 4 k-points): 16 s on 4 vCPUs (AMD EPYC).", "Our DFT code, r²SCAN DFPT Γ-point phonons, permittivity and Born charges with their ground state (8 atoms, 128 k-points, 432-point k-mesh for the density and further k-points of its own for the field's response): 2.3 min on 16 vCPUs (AMD EPYC).", "pydefect, finite-size charge corrections, 13 runs: 2 to 5 s each on 4 vCPUs, summing to 39 s.", "Its runs, timed or not, include those on the perfect crystal, and any on an element, but not those behind its hull of competing phases."]}}